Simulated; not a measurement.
{"formula": "IrGe2", "space_group": "Cmce", "property": "optical response and colour of a metal", "method": {"name": "r²SCAN", "program": "dft", "known_error": "In our tests on 21 metals, its reflectance near 633 nm missed the measured one by 4 percentage points in the median, but by 19 to 28 in copper, TiN and AuAl₂, and in an earlier test by 38 in VN."}, "notes": ["The spectrum is that of independent particles, without local fields or spin–orbit coupling. The free electrons' damping isn't calculated, but taken as 0.1 eV. The transitions between bands are smeared by 0.1 eV, and their lifetimes, which would smooth peaks and dips, are left out.", "A reflectance is a flat surface's at normal incidence, and the colour is that of its mirror reflection in daylight. They and ε are means over polarisations. The film is free-standing and has that mean ε, and the sunlight is AM1.5G. The sphere is far smaller than the wavelength, and a value for a range is a mean over photon energy. The dip is the lowest clear local minimum from 390 to 750 nm, and its place is only rough.", "The lowest plasmon is taken as the first energy at which ε₁ rises through zero with an ε₂ under 2, or under 5 if that zero is sharp. The strongest peak of energy loss can lie far higher. Over 8 eV ε₁ often grazes zero, so the plasmon can be many eV wide, and another zero could have counted. Its energy hasn't been tested against measurement."], "structure": {"cell": {"a": 11.533, "b": 5.84, "c": 5.851}, "sites": [["Ir", "8d", 0.1197, 0, 0], ["Ge", "8e", 0.25, 0.2489, 0.25], ["Ge", "8f", 0, 0.15, 0.6496]], "relaxed_in": "r²SCAN", "starting_structure": "a calculated one from the Alexandria database"}, "values": {"unscreened_plasma_energy_of_free_electrons_eV": 4.97, "least_unscreened_plasma_energy_over_polarisations_eV": 3.13, "polarisation_of_plasmon_and_onset": "along c", "lowest_plasmon_eV": 20.35, "interband_onset_eV": null, "reflectance_percent": {"450 nm": 42, "550 nm": 43, "633 nm": 50, "650 nm": 50}, "permittivity_at_633_nm": {"ε1": 2.7, "ε2": 17}, "dip_in_reflectance": {"wavelength_nm": 440, "reflectance_percent": 41}, "interband_ε2": {"0.5 eV": 59, "0.75 eV": 23, "1 eV": 16, "1.25 eV": 16, "1.5 eV": 18, "2 eV": 16, "3 eV": 14, "5 eV": 13}, "colour_CIELAB": {"L*": 72, "a*": 4, "b*": 2, "C*": 5}, "sunlight_absorbed_by_an_opaque_piece_percent": 45, "daylight_through_a_10_nm_film_percent": 30, "width_of_hyperbolic_range_eV": 0.2, "absorption_of_a_small_sphere_in_water_um2_per_um3": {"400 to 700 nm": 14, "700 to 1350 nm": 6.1}, "mean_interband_ε2_from_800_to_2500_nm": 23}, "ground_state": {"method": "r²SCAN", "program": "dft", "energy_above_hull_meV_per_atom": 42, "magnetic_order": "none"}, "notes_on_the_results": {"notes": ["The free electrons' plasma energy is 4.97 eV (3.1 along a, 5.7 along b and 5.7 along c). The plasmon is given for light polarised along c, where the crystal conducts best. That polarisation's ε₁ first rises through zero at 1.79 eV, but with an ε₂ of 14 that is too damped to count as a plasmon. The lowest zero that is sharp, or has little loss, is the plasmon at 20.35 eV.", "For light polarised along c, the ε₂ of the transitions between bands is already over 1 at 0.3 eV, the lowest energy that is looked at, so no onset is given. A clear window, in which it stays under 1 just above the plasmon, is looked for only where the plasmon lies under 5 eV.", "At 633 nm, by axis, ε is 8.5 + 25i along a, −1.4 + 12i along b and 0.97 + 14i along c. Depending on the polarisation, it reflects 53% along a, 48% along b and 47% along c, a contrast of 7 points by the unrounded values.", "The absorption of a small sphere of it in water has no strong, clear peak between 0.5 and 5 eV, but rises to 34 μm² per μm³ by 5 eV. The sphere's plasmon needs ε₁ near −3.5 and a small ε₂.", "From 0.96 eV to 1.16 eV the crystal is hyperbolic: ε₁ is negative for one polarisation and positive for another, and in both larger in size than ε₂. The loss matters least at 1.13 eV, where ε is 19 + 17i along a, −19 + 17i along b and −19 + 17i along c. Its lower end is set by the positive ε₁, and just beyond it ε is 15 + 15i along a. Its upper end is set by the negative ε₁, and just beyond it ε is −16 + 16i along b."]}, "run_times": {"this_property": ["r²SCAN single point with independent-particle optics (12 atoms, 320 k-points, 80-point k-mesh for the optics, 170 bands, k·p interpolation between the k-points): 1.9 min on 4 vCPUs (AMD EPYC)."]}}